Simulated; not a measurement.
{"formula": "AgVF5", "space_group": "C2/c", "property": "electric field gradients and quadrupole couplings", "method": {"name": "r²SCAN+U (U = 1 eV on V)", "program": "dft", "known_error": "In our tests on 74 crystals, none a known magnet or with a U, 83 quadrupole couplings lay typically 10% from the measured ones, but small ones can be far off, and in four salts with nearly degenerate d orbitals Fe's Mössbauer splittings were mostly 1.6 to 3 times too large."}, "notes": ["The gradients are for atoms at rest. Vzz is the tensor's principal value of largest size. A coupling is the size of eQVzz/h, for the isotope's tabulated quadrupole moment Q (Stone, IAEA, INDC(NDS)-0833, 2021). A site's number counts its element's sites in the structure's order.", "The gradients are those of the magnetic state, whose order, uneven filling of the orbitals or slight distortion can give a site a gradient or an asymmetry that the structure's symmetry forbids. Where it makes a site's atoms differ, the largest is given. An NQR line leaves out the hyperfine field of that order, which would split it.", "The remaining notes are on the crystal's structure and ground state.", "In our tests on five chlorides and bromides, the gap in r²SCAN with a U was up to 1.5 eV too narrow. We have tested no fluoride, whose gap may be several eV too narrow.", "r²SCAN+U can choose the wrong magnetic order, or give one to a crystal that really has none.", "A U can give moments to a compound with one d electron that really has none, as it does the metal SrVO₃, and VO₂, whose ions really pair."], "caution": "The crystal's structure or ground state is in some doubt; see the notes after the results.", "values": {"sites": {"Ag": {"Vzz_1e21_V_per_m2": -2.48, "asymmetry": 0.01}, "V": {"Vzz_1e21_V_per_m2": -6.92, "asymmetry": 0.04, "Vzz_axis": "towards a neighbouring F", "isotope": "51V", "quadrupole_coupling_size_MHz": 8.7, "highest_NQR_line_MHz": 1.86}, "F1": {"Vzz_1e21_V_per_m2": 12.9, "asymmetry": 0.04}, "F2": {"Vzz_1e21_V_per_m2": 7.61, "asymmetry": 0.17}, "F3": {"Vzz_1e21_V_per_m2": 6.48, "asymmetry": 0.37}}}, "structure": {"cell": {"a": 8.879, "b": 6.523, "c": 7.658, "beta": 112.25}, "sites": [["Ag", "4e", 0, 0.4799, 0.25], ["V", "4a", 0, 0, 0], ["F", "4e", 0, 0.0391, 0.25], ["F", "8f", 0.0529, 0.2764, 0.0018], ["F", "8f", 0.2089, 0.0678, 0.5999]], "relaxed_in": "r²SCAN+U (U = 1 eV on V)", "starting_structure": "a calculated one from the Alexandria database"}, "ground_state": {"method": "r²SCAN+U", "program": "dft", "energy_above_hull_meV_per_atom": 0, "magnetic_order": "antiferromagnetic", "kind_of_order_is_decided_in_this_method": false}, "notes_on_the_results": {"notes": ["Among the atoms of V, Vzz lies along 2 different directions.", "By Löwdin's projections, V's d orbitals hold 2.93 electrons, and dxy + dx²−y² − (dxz + dyz)/2 − dz² is −0.40, with z along the axis of Vzz. These counts move charge from anions to cations, so they compare only between sites with like neighbours, and to about 0.03 electron. A positive imbalance makes Vzz more positive, but uneven p orbitals, which aren't counted, often outweigh it.", "The remaining notes are on the crystal's structure and ground state.", "The magnetic order is undecided, since the lowest states are too close to rank with confidence.", "The gap depends on the order: in r²SCAN+U and on the same k-points, another state, with a net moment of 1.0 μB per formula unit, has a gap that is 0.19 eV narrower.", "The electrons with a U may settle in several states, and this is the lowest that a search found in this cell."]}, "run_times": {"this_property": ["r²SCAN+U single point with electric field gradients (14 atoms, 196 k-points, spin-polarised): 52 s on 16 vCPUs (Intel Xeon).", "r²SCAN+U single point (14 atoms, 196 k-points, spin-polarised): 35 s on 16 vCPUs (AMD EPYC).", "Together these used 23 vCPU-minutes."]}}